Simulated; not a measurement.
{"formula": "Sr2Cu4AlGe3", "space_group": "P-4m2", "property": "Bader charges", "method": {"name": "r²SCAN, with Bader's analysis of the density", "program": "our DFT code", "known_error": "In our tests on over 100 crystals, our DFT code's and VASP's mean charges of an element differed by 0.01 e in the median, and by about 0.3 e at most, in perchlorates, where our DFT code's match a calculation with all the electrons."}, "notes": ["Sites are numbered by element in the order of the structure's list, and are given only where an element's atoms differ by 0.05 e or more.", "A Bader charge is not an oxidation state: in a salt it's usually smaller, and in an alloy it also counts how the atoms share the space.", "Our own script averages the atoms' charges, and gives any maximum of the density on a bond between two like atoms of a non-metal or metalloid to those atoms.", "Electrons between the atoms, as in an electride, count as an atom's unless the density has a maximum there."], "values": {"mean_charges_e": {"Sr": 1.36, "Cu": -0.52, "Al": 1.1, "Ge": -0.58}, "charges_of_unlike_sites_e": {"Cu1": -0.17, "Cu2": -0.16, "Cu3": -0.88}, "mean_basin_volumes_Å3": {"Sr": 17.8, "Cu": 17.5, "Al": 12.7, "Ge": 21.8}}, "structure": {"cell": {"a": 4.21, "c": 10.361}, "sites": [["Sr", "2g", 0, 0.5, 0.2425], ["Cu", "1a", 0, 0, 0], ["Cu", "1b", 0.5, 0.5, 0], ["Cu", "2g", 0, 0.5, 0.6327], ["Al", "1c", 0.5, 0.5, 0.5], ["Ge", "1d", 0, 0, 0.5], ["Ge", "2g", 0, 0.5, 0.8748]], "relaxed_in": "r²SCAN", "starting_structure": "a calculated one from the Alexandria database"}, "ground_state": {"method": "r²SCAN", "program": "our DFT code", "energy_above_hull_meV_per_atom": 88, "magnetic_order": "none"}, "run_times": {"this_property": ["Our DFT code, r²SCAN single point with Bader charges (10 atoms, 486 k-points): 53 s on 4 vCPUs (AMD EPYC)."]}}